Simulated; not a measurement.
{"formula": "CdTh2N2Se2", "space_group": "P4_2/nmc", "property": "effective masses", "method": {"name": "r²SCAN without spin–orbit coupling or phonons, as the bare bands' conductivity masses, averaged over each edge's carriers at 300 K", "program": "The DFT code and BoltzTraP2 26.3.1", "known_error": "We have no test on the bands of thorium, whose masses depend strongly on the functional."}, "notes": ["A carrier's mass is the harmonic mean over directions.", "The distance to the next band is the least at one k-point, among the states within 0.1 eV of the edge.", "Spin–orbit coupling splits a degenerate valence top, and can make the holes' density-of-states mass lighter.", "In reality an actinide's 5f bands are much changed by spin–orbit coupling and by correlation, which are left out, so the figures for any edge that is made of them are only a rough guide.", "The remaining notes are on the crystal's structure and ground state.", "The gap in r²SCAN is typically 20 to 30% too narrow, by our tests.", "With spin–orbit coupling a gap in r²SCAN is usually too narrow, so it needn't be nearer the real one than the gap without."], "values": {"electron_mass_mₑ": 0.29, "electron_masses_by_direction_mₑ": {"in the ab plane": 0.24, "along c": 0.5}, "electron_density_of_states_mass_mₑ": 0.28, "effective_density_of_conduction_states_at_300_K_per_cm3": 3.7e+18, "conduction_bottom_at": "Γ", "distance_to_the_next_conduction_band_eV": 0.12, "hole_mass_mₑ": 0.91, "hole_masses_by_direction_mₑ": {"in the ab plane": 0.78, "along c": 1.4}, "hole_density_of_states_mass_mₑ": 1.4, "effective_density_of_valence_states_at_300_K_per_cm3": 4e+19, "valence_top_at": "Γ", "distance_to_the_next_valence_band_eV": 0.0}, "structure": {"origin_choice": 2, "cell": {"a": 4.057, "c": 18.893}, "sites": [["Cd", "2a", 0.75, 0.25, 0.75], ["Th", "4d", 0.25, 0.25, 0.0616], ["N", "4c", 0.75, 0.25, 0.5008], ["Se", "4d", 0.25, 0.25, 0.3423]], "relaxed_in": "r²SCAN", "starting_structure": "a calculated one, made by putting other elements into a structure from the Materials Project or the Crystallography Open Database and relaxing it with the learned potential PET-OMat"}, "ground_state": {"method": "r²SCAN", "program": "dft", "energy_above_hull_meV_per_atom": 17, "magnetic_order": "none"}, "notes_on_the_results": {"notes": ["Two bands meet at the valence top, to within 5 meV."]}, "run_times": {"this_property": ["r²SCAN single point with band energies, 2 runs (14 atoms, 32 k-points): 14 s (bands at 30 k-points) and 16 s (bands at 43 k-points) on 4 vCPUs (Intel Xeon).", "r²SCAN single point with band energies, 4 runs (14 atoms, 32 k-points): from 17 s (bands at 120 k-points) to 35 s (bands at 80 k-points) on 16 vCPUs (Intel Xeon), summing to 1.7 min.", "BoltzTraP2, band interpolation and Boltzmann transport (14 atoms, 7 bands, 249 irreducible k-points): 8 s on 4 vCPUs (Intel Xeon).", "Together these used 29 vCPU-minutes."]}}